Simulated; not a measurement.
{"formula": "CaGeN2", "space_group": "I-42d", "property": "point defect", "of": {"defect": "N vacancy"}, "method": {"name": "r²SCAN supercell at one k-point, searched from several starting structures in PBEsol, corrected for its size, and set against HSE06's band edges", "program": "VASP 6.6.1, with our DFT code for the band edges and the permittivity, and pydefect 0.10.1 for the correction", "known_error": "Seven anion vacancies' levels were 0.6 eV from measured ones on average; formation energies were 0.5 eV off for Schottky and Frenkel pairs, nearly all in halides, and a like calculation of neutral oxygen vacancies was 0.8 eV off."}, "notes": ["Charges from +3 to −3 were calculated, in a supercell of 64 atoms whose images lie 10.5 Å apart. There, at one mean-value k-point, away from Γ, VASP relaxed 19 defect structures with PBEsol, and then, with r²SCAN, the best at each charge that the defect held. A relaxation stops, often at its first step in the second functional, once it is predicted to gain under 4 meV more in the first or 8 meV in the second, and that gain is counted. One that runs out of steps may have up to 50 meV left. The size correction (after Kumagai and Oba) uses a static permittivity of 12 to 21 by axis.", "The remaining notes are on the crystal's structure and ground state.", "A real form can lie above another if it is made at high pressure or temperature. DFT can also misrank two forms, as r²SCAN puts rutile above anatase, and hcp Co above bcc.", "The gap in r²SCAN is typically 20 to 30% too narrow, by our tests."], "caution": "Some of these results are doubtful; see the notes after them.", "structure": {"cell": {"a": 5.419, "c": 7.157}, "sites": [["Ca", "4a", 0, 0, 0], ["Ge", "4b", 0, 0, 0.5], ["N", "8d", 0.3295, 0.25, 0.125]], "relaxed_in": "r²SCAN", "starting_structure": "a calculated one from the Materials Project"}, "values": {"host_band_gap_eV": 4.03, "stable_charges": [3, 2, 1, 0, -1], "transition_levels": [{"charges": "+3/+2", "above_valence_band_eV": 0.41, "below_conduction_band_eV": 3.62}, {"charges": "+2/+1", "above_valence_band_eV": 0.44, "below_conduction_band_eV": 3.58}, {"charges": "+1/0", "above_valence_band_eV": 2.32, "below_conduction_band_eV": 1.71}, {"charges": "0/-1", "above_valence_band_eV": 2.44, "below_conduction_band_eV": 1.59}], "formation_energy_with_fermi_level_at_valence_band_top_eV": {"+3": -1.13, "+2": -0.72, "+1": -0.27, "0": 2.04, "-1": 4.48, "-2": 8.64, "-3": 13.2}, "formation_energy_with_fermi_level_in_mid_gap_eV": 1.74, "growth_for_these_energies": {"chemical_potentials_from_elements_at_0_K_eV": {"N": -0.77}, "in_equilibrium_with": ["solid CaGe₂ from the Materials Project", "solid Ca₂GeN₂ from the Materials Project"]}, "unpaired_electrons": {"+3": 0, "+2": 1, "+1": 0, "0": 1, "-1": 0}, "capture_of_a_carrier": {"charge_before": 0, "captures": "hole", "zero_phonon_line_eV": 2.32, "relaxation_energy_eV": 0.86, "mean_phonon_energy_meV": 49, "huang_rhys_factor": 17.6, "classical_barrier_to_nonradiative_capture_eV": 0.61, "emission_peak_if_radiative_eV": 1.46, "emission_width_at_300_K_eV": 0.56}}, "ground_state": {"method": "r²SCAN", "program": "our DFT code", "energy_above_hull_meV_per_atom": 7, "magnetic_order": "none"}, "notes_on_the_results": {"notes": ["The perfect crystal gains by a distortion that a defect or a carrier set off in another calculation, so it is probably unstable at 0 K, and these numbers are for the undistorted form.", "Aligned by the mean electrostatic potential, HSE06's valence-band top lies 0.51 eV below r²SCAN's, and its conduction-band bottom 0.15 eV above r²SCAN's, whose gap is 3.37 eV with the supercell's settings. Unless it is said below, a deep level stays put while those edges move, so its depth changes by that edge's shift.", "At a charge of +3, its 2 nearest Ge (at first 1.87 Å away) move about 0.35 Å outwards. At a charge of +2, with one unpaired electron and 68% of the atoms' spin on four N and two Ge, its 2 nearest Ge (at first 1.87 Å away) move about 0.1 Å outwards. At a charge of +1, its 2 nearest Ge (at first 1.87 Å away) move about 0.1 Å inwards. At a charge of 0, with one unpaired electron and 67% of the atoms' spin on two Ge and two N, its 2 nearest Ge (at first 1.87 Å away) move about 0.1 Å inwards. At a charge of −1, its 2 nearest Ge (at first 1.87 Å away) move about 0.1 Å inwards.", "At a charge of −3 it or the atoms near it can rearrange, but the best such structure that was found misses being stable by 0.66 eV where it comes nearest: its 2 nearest Ge (at first 1.87 Å away) move by 0.1 to 0.4 Å inwards.", "By these energies the crystal can't form from N₂ at 1000 K and 1 bar (−1.03 eV for N), so the growth that needs the least of that gas is taken, whether or not it is the best.", "At a charge of 0 the defect can capture a hole from the valence-band top, which frees 2.32 eV. The atoms then move, by 3.3 amu^½ Å in mass-weighted distance, and give 0.86 eV to phonons, so the emission peaks at 1.46 eV. Of that relaxation, 0.25 eV is the correction for the cell's size, mostly for the ions' polarisation beyond it. The motion and its forces are only those within the cell. By the forces that set off that motion, the phonons' mean energy is 49 meV, and so the Huang–Rhys factor is 18. That makes the band 0.48 eV wide at half its height in the cold, and 0.56 eV at 300 K. The two states' parabolas cross 0.61 eV up, which is the classical barrier to capture without light. Any error in HSE06's gap passes into these energies. Stiff modes rule the phonons' mean energy, so the Huang–Rhys factor is a lower bound. In our tests in GaN, this method's emission peaks were 0.15 to 0.9 eV too low.", "With the Fermi level less than 0.38 eV above the valence-band top its energy is below zero, so it would form until it had pushed the Fermi level back.", "The level (+3/+2) lies inside r²SCAN's own valence band, and would leave the gap if it moved with that edge to HSE06's. The level (+2/+1) lies inside r²SCAN's own valence band, and would leave the gap if it moved with that edge to HSE06's. The charges +2 and 0 are stable by 0.06 eV at most, which is within this method's error, so they may not all be stable. HSE06 often makes so wide a gap too narrow, by a few tenths of an eV or, in the widest, by over 2 eV, so levels may lie further from one edge or both than is given, and one just inside the true gap may be missed. The edges' error also passes into the formation energies of charged states, and of those with a shallow or localised carrier.", "The remaining notes are on the crystal's structure and ground state.", "The crystal lies 7 meV per atom above another structure of this formula, one from our own calculations in space group Pca2_1."]}, "run_times": {"this_property": ["Our DFT code, r²SCAN single point (8 atoms, 5×5×5 k-mesh): 6 s on 4 vCPUs (AMD EPYC).", "Our DFT code, HSE06 single point with band energies (8 atoms, 75 k-points, bands at 1 k-point): 15 s on 16 vCPUs (AMD EPYC).", "Our DFT code, r²SCAN single point with band energies (8 atoms, 6×6×6 k-mesh, bands at 4 k-points): 7 s on 4 vCPUs (AMD EPYC).", "Our DFT code, r²SCAN DFPT Γ-point phonons, permittivity and Born charges with their ground state (8 atoms, 5×5×5 k-mesh, further k-points of its own for the field's response): 15 s on 16 vCPUs (AMD EPYC).", "pydefect, finite-size charge corrections, 24 runs: 2 to 4 s each on 4 vCPUs, summing to 55 s.", "Its runs, timed or not, include those on the perfect crystal, and any on an element, but not those behind its hull of competing phases."]}}